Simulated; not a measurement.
{"formula": "Zn2PI", "space_group": "I-42d", "property": "spin–orbit splittings at the band edges", "method": {"name": "r²SCAN with spin–orbit coupling", "program": "dft", "known_error": "In our tests on 11 semiconductors with no atom heavier than tellurium, r²SCAN's split-off energies were typically 5% under the measured ones (in Carrier and Wei, arXiv:cond-mat/0403409), while its gaps are usually too narrow, and its spin splittings have had only one test against measurement (Sakano et al., arXiv:1205.3005)."}, "notes": ["The bands, and so the gap, were made self-consistent with spin–orbit coupling, with no atom moved.", "The remaining notes are on the crystal's structure and ground state.", "The gap in r²SCAN+rVV10 is typically 20 to 30% too narrow, by our tests.", "With spin–orbit coupling a gap in r²SCAN+rVV10 is usually too narrow, so it needn't be nearer the real one than the gap without."], "values": {"r²SCAN_gap_without_the_coupling_eV": 2.44, "r²SCAN_gap_with_the_coupling_eV": 2.3, "valence_top_at": "Γ", "conduction_bottom_at": "Γ", "valence_split_off_energy_eV": 0.42, "valence_spin_splitting_meV": 0, "valence_spin_splitting_coefficient_α_eV_Å": "under 0.05", "conduction_spin_splitting_meV": 0, "conduction_spin_splitting_coefficient_α_eV_Å": "under 0.05"}, "structure": {"cell": {"a": 5.904, "c": 11.578}, "sites": [["Zn", "8d", 0.1627, 0.25, 0.125], ["P", "4a", 0, 0, 0], ["I", "4b", 0, 0, 0.5]], "relaxed_in": "r²SCAN+rVV10", "starting_structure": "a calculated one from the Open Quantum Materials Database"}, "ground_state": {"method": "r²SCAN+rVV10", "program": "dft", "energy_above_hull_meV_per_atom": 0, "magnetic_order": "none"}, "notes_on_the_results": {"notes": ["Without the coupling, the valence edge at Γ has three levels within 284 meV. With it, the second pair of levels there lies 134 meV lower than the first, and the third 562 meV lower. That fits one threefold level which the crystal field has split, with a split-off energy of 423 meV, though the levels' orbitals weren't examined.", "Without the coupling, the conduction edge isn't a threefold level that lies clear of the other bands, so it gets no split-off energy.", "Spins at the valence edge: the band's two branches lie within 1 meV of each other. Near Γ they have no splitting that is linear in k, or one with a coefficient under 0.05 eV Å. The fit gives about 0.016, which is too small to be resolved here.", "Spins at the conduction edge: the band's two branches lie within 1 meV of each other. Near Γ they have no splitting that is linear in k, or one with a coefficient under 0.05 eV Å. The fit gives about 0.012, which is too small to be resolved here."]}, "run_times": {"this_property": ["r²SCAN single point, 2 runs (8 atoms): 9 s (75 k-points) and 15 s (200 k-points) on 4 vCPUs (Intel Xeon).", "r²SCAN single point with band energies, 2 runs (8 atoms, 75 k-points): 14 s (bands at 25 k-points) and 21 s (bands at 49 k-points) on 4 vCPUs (Intel Xeon).", "r²SCAN+SOC single point with band energies (8 atoms, 75 k-points, with a search for the band edges over many further k-points): 31 s on 16 vCPUs (Intel Xeon).", "Together these used 12 vCPU-minutes."]}}